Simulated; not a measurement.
{"guest": "Sn", "face": "CoSi₂(111)", "about": "Sn in place of Co, from the face inwards. That bears on whether it gathers at the face of a growing film of CoSi2, or is buried in it. The face was cut from the crystal with a = 5.35 Å, with Si outermost. ", "method": "Plane-wave PAW DFT in VASP 6.6.1, with its usual datasets at 450 eV. rev-vdW-DF2 made the structures, from the proposals of the learned potential PET-MAD. RPBE, BEEF-vdW and r²SCAN+rVV10 are single points on those, with all lengths scaled to each one's own lattice. The face is an ideal one, in a small cell with no other defect, and energies are electronic unless they say otherwise. The slab is Co16Si32, 10.7 Å thick with its lowest 12 atoms held, in a cell of 0.50 nm² by 24.3 Å. Its k-mesh is 3×3 for structures and 5×5 for energies, which are extrapolated from a Gaussian smearing of 0.2 eV, and have a dipole correction. The slab's runs have no spin, and each state was tested for a magnet from one start in rev-vdW-DF2. Against rev-vdW-DF2's, lengths are +0.7% in RPBE, +0.2% in BEEF-vdW, -0.7% in r²SCAN+rVV10. The guest is counted from solid α-Sn, and the atom that it replaces from ferromagnetic solid Co, which needn't be in equilibrium with this compound.", "search": "One Co atom was replaced in each of 2 of its planes. At each site, PET-MAD relaxed 32 starts up to 1.5 Å off the site, and DFT the lowest one or two that stayed within 2.4 Å of it and left the other atoms on theirs. Any structure in which whole planes of the film had slid was set aside, even if lower, since these values are for the unfaulted film. The guest may be lower between the atoms, on top of the face, or where a neighbour has filled the site, none of which is sought here, and nor is any barrier.", "known_errors": ["Our check against measurements, mostly quoted ones, had only lone atoms in pure metals, with no halogen and only two on a lattice site. It added the interstitials' zero-point energies. For the deepest H's energy against the enthalpy of solution in the bulk, in 14 cases (H), rev-vdW-DF2 was off by a mean 0.11 eV (24% of their mean size), and by 21% in the changes between them, which met our mark. The first figure is 42% in RPBE, 52% in BEEF-vdW and 23% in r²SCAN+rVV10. For the face's state against the deepest, beside the enthalpy of segregation, in 15 cases (C, S, Si and H), rev-vdW-DF2 was off by a mean 0.29 eV (23% of their mean size), and by 56% in the changes between them, which missed our mark. The first figure is 25% in RPBE, 25% in BEEF-vdW and 30% in r²SCAN+rVV10. Those on a lattice site were off by 0.70 eV (50%) and 0.75 eV (79%), against measurements that we had marked beforehand as weak.", "In random samples, the differences between a case's states and tops moved by a mean 0.01 eV (1% of their mean size) and at most 0.10 eV, in 174 cases, with two more k-points each way in rev-vdW-DF2. Lone atoms' formation energies then moved by a mean 0.01 eV (1% of their mean size) and at most 0.14 eV, in 171 cases. The Bader charges' grid wasn't tested.", "Our DFT code, a second code with its own datasets, differed on the energies between states and tops by a mean 0.02 eV (1% of their mean size) and at most 0.14 eV, in 122 cases, and in r²SCAN+rVV10 by a mean 0.02 eV (1% of their mean size) and at most 0.15 eV, in 122 cases. It didn't repeat the formation energies.", "On lattice sites, a larger slab moved those differences in rev-vdW-DF2 by a mean 0.11 eV (13% of their mean size) and at most 0.53 eV, in 18 cases, and the formation energies by a mean 0.09 eV (5% of their mean size) and at most 0.59 eV, in 20 cases.", "Between the atoms, a larger slab moved those differences in rev-vdW-DF2 by a mean 0.08 eV (4% of their mean size) and at most 0.37 eV, in 9 cases, and the formation energies by a mean 0.05 eV (4% of their mean size) and at most 0.20 eV, in 9 cases.", "With three times the starts, on the same potential, 1 of 119 states and 1 of 15 tops were new or over 0.05 eV lower."], "sites": [{"site_under_the_outermost_atoms_Å": 0.7, "the_guest_lies": "beside or over the vacancy, rather than in it", "formation_energy_eV": {"rev-vdW-DF2": 1.23, "RPBE": 1.27, "BEEF-vdW": 1.16, "r²SCAN+rVV10": 1.23, "range": "0.11 eV, 9% of their mean size", "signs": "agree"}, "energy_over_that_at_3.8_Å_eV": {"rev-vdW-DF2": -2.59, "RPBE": -2.52, "BEEF-vdW": -2.76, "r²SCAN+rVV10": -2.67, "range": "0.24 eV, 9% of their mean size", "signs": "agree"}, "in_rev-vdW-DF2": {"move_off_the_site_Å": 2.29, "height_over_the_clean_face's_outermost_atoms_Å": 1.61, "nearest_neighbours_Å": {"Si": [2.73, 2.73, 2.73]}, "bader_charge_e": 0.34, "largest_move_of_a_film_atom_Å": 0.12, "it_and_its_neighbours_Å": "Sn 0.00 0.00 1.61; Si 1.89 -1.10 -0.03; Si -1.90 -1.10 -0.03; Si 0.00 2.19 -0.03"}}, {"site_under_the_outermost_atoms_Å": 3.8, "the_guest_lies": "in the site", "formation_energy_eV": {"rev-vdW-DF2": 3.82, "RPBE": 3.8, "BEEF-vdW": 3.92, "r²SCAN+rVV10": 3.9, "range": "0.12 eV, 3% of their mean size", "signs": "agree"}, "in_rev-vdW-DF2": {"move_off_the_site_Å": 0.28, "height_over_the_clean_face's_outermost_atoms_Å": -3.5, "nearest_neighbours_Å": {"Si": [2.62, 2.62, 2.62, 2.64, 2.64, 2.64, 2.73, 2.77]}, "bader_charge_e": -0.19, "largest_move_of_a_film_atom_Å": 0.74, "it_and_its_neighbours_Å": "Sn 0.00 0.00 -3.50; Si 0.00 2.46 -2.58; Si 2.13 -1.23 -2.58; Si -2.13 -1.23 -2.58; Si -2.10 1.21 -4.55; Si 0.00 -2.42 -4.55; Si 2.10 1.21 -4.55; Si 0.00 0.00 -6.23; Si 0.00 0.00 -0.73"}}], "doubts": ["Some of these results are doubtful; see the notes after them."], "notes_on_the_results": {"doubts": ["The state at 3.8 Å isn't the lowest that was found. A structure with one of the film's atoms moved by over 1.5 Å lies 0.61 eV lower, in rev-vdW-DF2 on the structures' mesh, and such structures weren't sought for themselves."]}, "run_times": ["rev-vdW-DF2 single points on a crystal at several volumes in VASP, 3 runs (2 to 3 atoms): 390 to 444 s each on 16 vCPUs (AMD EPYC).", "RPBE single points on a crystal at several volumes in VASP, 3 runs (2 to 3 atoms): 37 to 76 s each on 16 vCPUs (AMD EPYC, Intel Xeon).", "BEEF-vdW single points on a crystal at several volumes in VASP, 3 runs (2 to 3 atoms): 399 to 445 s each on 16 vCPUs (AMD EPYC, Intel Xeon).", "r²SCAN+rVV10 single points on a crystal at several volumes in VASP, 3 runs (2 to 3 atoms): 148 to 303 s each on 16 vCPUs (AMD EPYC).", "a search with the learned potential PET-MAD, 3 runs (48 atoms): 37 to 62 s each on 16 vCPUs (AMD EPYC, Intel Xeon).", "rev-vdW-DF2 relaxation of a slab in VASP, with the learned potential PET-MAD choosing the steps, 5 runs (48 atoms): 300 to 395 s each on 16 vCPUs (AMD EPYC, Intel Xeon).", "rev-vdW-DF2 single point on a slab in VASP, with Bader's charges by critic2, 3 runs (48 atoms): 392 to 617 s each on 16 vCPUs (AMD EPYC, Intel Xeon).", "RPBE, BEEF-vdW and r²SCAN+rVV10 single points on a slab in VASP, 3 runs (48 atoms): 1,640 to 2,233 s each on 16 vCPUs (AMD EPYC).", "rev-vdW-DF2 test for spin in VASP, 3 runs (48 atoms): 543 to 836 s each on 16 vCPUs (AMD EPYC, Intel Xeon)."]}